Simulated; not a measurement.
{"formula": "Sc4HfN5", "space_group": "Immm", "property": "Bader charges", "method": {"name": "r²SCAN, with Bader's analysis of the density", "program": "our DFT code", "known_error": "In our tests on over 100 crystals, our DFT code's and VASP's mean charges of an element differed by 0.01 e in the median, and by about 0.3 e at most, in perchlorates, where our DFT code's match a calculation with all the electrons."}, "notes": ["A Bader charge is not an oxidation state: in a salt it's usually smaller, and in an alloy it also counts how the atoms share the space.", "Our own script averages the atoms' charges, and gives any maximum of the density on a bond between two like atoms of a non-metal or metalloid to those atoms.", "Electrons between the atoms, as in an electride, count as an atom's unless the density has a maximum there.", "The values leave out spin–orbit coupling."], "values": {"mean_charges_e": {"Sc": 1.83, "Hf": 2.26, "N": -1.92}, "mean_basin_volumes_Å3": {"Sc": 8.7, "Hf": 10.7, "N": 13.7}}, "structure": {"cell": {"a": 3.184, "b": 4.491, "c": 15.931}, "sites": [["Sc", "4i", 0, 0, 0.2014], ["Sc", "4i", 0, 0, 0.3979], ["Hf", "2a", 0, 0, 0], ["N", "2d", 0.5, 0, 0.5], ["N", "4j", 0.5, 0, 0.0974], ["N", "4j", 0.5, 0, 0.2998]], "relaxed_in": "r²SCAN", "starting_structure": "a calculated one from the Alexandria database"}, "ground_state": {"method": "r²SCAN", "program": "our DFT code", "energy_above_hull_meV_per_atom": 6, "magnetic_order": "none"}, "run_times": {"this_property": ["Our DFT code, r²SCAN single point with Bader charges (10 atoms, 768 k-points): 33 s on 4 vCPUs (AMD EPYC)."]}}